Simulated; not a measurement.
{"formula": "HfVGa", "space_group": "P4/nmm", "property": "phonon-limited electrical resistivity", "method": {"name": "An attempt at harmonic phonons and their coupling to each spin's electrons by linear response in PBEsol, without spin–orbit coupling", "program": "dft", "known_error": "It leaves out magnons and disorder of the spins, and in our tests it gave 0.24 to 0.79 times the measured resistivities of seven magnets that are ordered at 300 K, and Fe's current a polarisation of 21%, against 77% measured in a film (arXiv:2412.20531)."}, "notes": ["It's in PBEsol since we don't run r²SCAN's linear response on magnets.", "The remaining notes are on the crystal's structure and ground state.", "r²SCAN can give a metal moments that are too large, or that the real one lacks, and can choose the wrong order."], "structure": {"origin_choice": 2, "cell": {"a": 3.719, "c": 7.316}, "sites": [["Hf", "2c", 0.25, 0.25, 0.3581], ["V", "2a", 0.75, 0.25, 0], ["Ga", "2c", 0.25, 0.25, 0.7453]], "relaxed_in": "r²SCAN", "starting_structure": "a guess, made by putting other elements into another crystal's structure, and relaxing or resizing it with learned potentials"}, "values": {"resistivity_300K_microohm_cm": null}, "ground_state": {"method": "r²SCAN", "program": "dft", "energy_above_hull_meV_per_atom": 15, "magnetic_order": "antiferromagnetic"}, "notes_on_the_results": {"notes": ["No value is given. PBEsol loses its moments, so the response would be of another state than the ground state's. Either state may be the real one."]}, "run_times": {"this_property": ["PBEsol single point, 3 runs (6 atoms): from 10 s (100 k-points, spin-polarised) to 47 s (968 k-points, spin-polarised) on 4 vCPUs (Intel Xeon), summing to 73 s.", "PBEsol relaxation (6 atoms, 384 k-points, 6 steps): 15 s on 4 vCPUs (Intel Xeon).", "Together these used 5.9 vCPU-minutes."]}}